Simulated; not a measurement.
{"title": "Cl• breaking the Ge–Ge back bond of (*Ge)(*GeH)₂GeCl, on Ge(110), with one H on each top Ge atom", "sort": "a radical's attack on a back bond", "process": "chemical etching, by neutral molecules or atoms in a vacuum, with no ions, light or solvent", "equation": "(*Ge)(*GeH)₂GeCl + Cl(g) → (*GeH)₂GeCl₂ + *Ge•", "notation": "A star marks an atom that is bound to the rest of the solid, a dot a dangling bond, and (g) one molecule or atom in the gas.", "surface": "Ge(110), with one H on each top Ge atom. On the reacting Ge atom, Cl took the place of H.", "molecules": ["Cl, chlorine atom"], "series": [{"series": "A radical breaks one of a surface atom's bonds (the etchant: Cl; the surface: Ge(110), with one H on each top Ge atom; the site: 1; the atom's end groups: Cl; the atom's bonds to the solid: 3; the atom that the radical attacks: the reacting one; the kind of bond: one to the solid)", "what_changes": "the bond", "here": "to *Ge (a back bond)"}, {"series": "A radical breaks one of a surface atom's bonds (the etchant: Cl; the atom's end groups: Cl; the atom's bonds to the solid: 3; the atom that the radical attacks: the reacting one; the kind of bond: one to the solid)", "what_changes": "the surface and its site, and where an atom has unlike bonds the one that breaks", "here": "Ge(110), with one H on each top Ge atom; site 1; (*Ge)(*GeH)₂GeCl; bond to *Ge (a back bond)"}, {"series": "A radical breaks one of a surface atom's bonds (the etchant: Cl; the surface: Ge(110), with one H on each top Ge atom; the site: 1; the atom's end groups at first: Cl; the atom that the radical attacks: the reacting one; the kind of bond: one to the solid; the earlier steps' gas: HCl)", "what_changes": "the number of earlier steps on that atom, and where an atom has unlike bonds the one that breaks", "here": "0, (*Ge)(*GeH)₂GeCl, bond to *Ge (a back bond)"}, {"series": "A radical breaks one of a surface atom's bonds (the etchant: X; the surface: Ge(110), with one H on each top Ge atom; the site: 1; the bond: to *Ge (a back bond); the atom's end groups: X; the atom's bonds to the solid: 3; the atom that the radical attacks: the reacting one)", "what_changes": "the halogen X", "here": "Cl"}], "method": {"slab": "The slab was cut from the bulk crystal, with 5 atomic layers and an H-capped back. The lowest layer and its H are held. For this record DFT relaxed all but the 24 held atoms of the slab's 84 (Ge₆₀H₂₃Cl), in a periodic cell of 12.00 by 11.31 Å at 90° (1.36 nm²) that is 27.5 Å high.", "dft": "Plane-wave PAW DFT, with a cutoff of 510 eV (around which the plane waves fade out), a 2×2 mesh of k-points shifted from Γ by 0.5 and 0.5 of a step, Gaussian smearing of 0.01 eV and a dipole correction. Each gas is one molecule in a box, at the same cutoff. Structures were converged on r²SCAN+rVV10's own forces, to 0.03 eV/Å unless a doubt says otherwise, by our optimiser, in which a learned potential only chooses the next point. Each energy is then a single point with a search for lower electronic states, magnetic ones included. The values in HSE06-D3(BJ), rev-vdW-DF2 and RPBE are such single points on r²SCAN+rVV10's structures, and not those methods' own minima or saddles. RPBE has no dispersion term, so can put a state that dispersion binds, as it does a large adsorbed molecule, far too high.", "search": "Paths were searched with the potential PET-MAD (PET-MAD-S 1.6, learned from r²SCAN without spin), with D3(BJ) added. From 1 choice of reacting atoms it relaxed 80 poses with the bonds half made, tried to climb from 1 of them to saddles, and drove the bonds from 26 other starts, and found 0 paths. One of the lowest paths was then tried in DFT. A lower path, or another reaction altogether, may exist. Any barrier between the gas and the path's start wasn't searched for in DFT. Beside those counts, a second search from 21 new starts, with another learned potential, offered DFT one further path. The path that is given came from it. Paths that begin after some other reaction were refused. The lowest product was also sought by a second search, from new starts.", "clusters": "A value “on a cluster” is the slab's in HSE06-D3(BJ), plus the named method's less HSE06-D3(BJ)'s on H15Cl2Ge7, which is cut from each structure around the reacting atoms, with H on its 13 cut bonds. A gas is its own cluster. Those runs are the DFT code's, all-electron and scalar-relativistic, with the functionals in x2c-TZVPPall with added diffuse functions, and with no counterpoise correction. Whatever the cluster leaves out, such as most of a molecule's binding by dispersion, stays the hybrid's. As a test of the cut, the change from r²SCAN+rVV10 to HSE06-D3(BJ) in the reaction energy differs by 0.00 eV between cluster and slab, or 0% of that value.", "zero_point_terms": "They are harmonic, from the vibrations of 11 atoms at and around the reacting bonds, with all the others held.", "warnings": "The optimiser's points go through the program's interface for dynamics, which can warn of a trajectory's energy whenever the search jumps to an unrelated structure. A real change of electronic state at a given structure shows against its single point, and is then listed as a doubt."}, "known_errors": ["For five abstractions of H from silanes and germane by H or Br atoms in the gas, whose measured activation energies are 0.03 to 0.22 eV, r²SCAN+rVV10 and HSE06-D3(BJ) gave no barrier, and CCSD(T) on r²SCAN+rVV10's paths was 67% too low, so all missed our mark. The highest step of one atom's removal didn't predict the measured activation energies of eight whole etches of Si and SiO₂, and missed our mark. Three of those, all by halogens or their atoms, had a stage for which no path to a stable product was found, and the other five were off by 0.8 eV on average (about 80%).", "In a random 44 steps with a whole barrier, a harder search from another seed moved that by a mean 0.04 eV (3%), and lowered no highest saddle by over 0.05 eV, but in two it found only a barrier 0.3 or 0.5 eV (5 or 48%) higher. Of eight with a partial or stray path, it lowered one by 1.05 eV (75% of those barriers' mean). Of 11 with no barrier, it gave a saddle in one. ", "Energies are electronic ones, extrapolated to no smearing, with no zero-point, thermal or entropy terms and no spin–orbit coupling. They hold for this slab and coverage, and the slab's size wasn't varied for this case."], "doubts": ["Semilocal DFT spreads an unpaired electron too widely, which usually lowers a radical's barriers, and can remove them.", "Spin–orbit coupling is left out. It lowers a free halogen atom more than a bound one, so energies from the gas are too low, slightly for Cl and most for I."], "reacting_bonds": {"mechanism_searched": "The radical binds to the reacting Ge atom, and the bond parts. An attack on the bond's other atom is another step.", "site_and_mechanism": "directly", "bonds_to_form": ["Ge49–Cl85"], "bonds_to_break": ["Ge49–Ge45"]}, "outcome": "No barrier was found along this path. DFT followed it downhill to the reacted state. It starts 0.39 eV below the reactants apart, with the gas's nearest atom 3.5 Å from one of the surface's.", "values": [{"quantity": "barrier from the path's start to its end", "definition": "No saddle was found, in r²SCAN+rVV10. The other methods didn't test that.", "eV": {"r²SCAN+rVV10": 0.0}}, {"quantity": "reaction energy", "definition": "The energy of the path's end less that of the reactants apart. It's negative where the step releases energy. The product is the minimum in which this path ends, and may not be the lowest.", "eV": {"r²SCAN+rVV10": -1.66, "HSE06-D3(BJ)": -1.57, "rev-vdW-DF2": -1.73, "RPBE": -1.44, "ωB97M-V on a cluster": -1.6}, "agreement": "The slab's 3 methods with dispersion agree on the sign, and span 0.16 eV, or 10% of r²SCAN+rVV10's value. RPBE, without dispersion, has the same sign as r²SCAN+rVV10.", "zero_point_term_to_add_eV": {"r²SCAN+rVV10": 0.03}}], "notes": ["A separate search over sites and conformers found no product of this equation alone that lies more than 0.05 eV below this path's."], "states": {"about": "All of these are r²SCAN+rVV10's, unless a key names another method. An atom's number is its place in the cell, and a bonded neighbour is any atom within about 1.3 times the sum of the covalent radii, which at a saddle can be a mere contact. Energies count from the surface before the step, with any arriving gas far away. Stiff vibrations are the harmonic ones above 1300 cm⁻¹, of the atoms around the reacting bonds alone. Bader's charges are left out where their basins were doubtful, and on a slab with covalent bonds between like atoms, where their signs can mislead. Löwdin's are on another scale, and are too positive by the electrons that their orbitals miss, as their mean shows. Atoms' moments are Hirshfeld's. A slab's gap and edges are those of the whole thin slab at its k-points, surface states and underside included, so they aren't the material's own. Those points omit Γ, so they can overstate even the slab's gap, and serve only to compare states. The dipole is the whole cell's, and is positive where its positive end is on top.", "in_order": [{"state": "the surface before the step", "is": "a minimum", "lengths_Å": {"Ge49–Ge45": 2.44}, "stiff_vibrations_per_cm": [2050, 2052], "bonded_neighbours_Å": {"Ge45": "Ge49 2.44, Ge37 2.45, Ge39 2.45, Ge28 2.45", "Ge49": "Cl84 2.21, Ge57 2.43, Ge55 2.43, Ge45 2.44"}, "loewdin_charges_e": {"Ge45": 0.01, "Ge49": 0.31, "mean of all atoms": 0.03}, "gap_eV": {"r²SCAN+rVV10": 2.13, "HSE06-D3(BJ)": 2.49}, "band_edges_from_the_vacuum_eV": {"r²SCAN+rVV10": {"highest_filled": -5.2, "lowest_empty": -3.07}, "HSE06-D3(BJ)": {"highest_filled": -5.37, "lowest_empty": -2.89}}, "dipole_e_Å": -0.17}, {"state": "the arriving gas", "is": "an atom of Cl", "bonded_neighbours_Å": {"Cl85": "none"}, "loewdin_charges_e": {"Cl85": 0.01, "mean of all atoms": 0.01}, "moments_muB": {"molecule": 1.0, "Cl85": 1.0}}, {"state": "the path's start", "is": "no minimum, but the point from which DFT's free relaxation began, as the potential's search placed it", "energy_eV": -0.39, "lengths_Å": {"Ge49–Cl85": 4.74, "Ge49–Ge45": 2.45}}, {"state": "the path's end", "is": "a minimum", "energy_eV": -1.66, "lengths_Å": {"Ge49–Cl85": 2.18, "Ge49–Ge45": 3.76}, "stiff_vibrations_per_cm": [2048, 2049], "bonded_neighbours_Å": {"Ge45": "Ge28 2.44, Ge37 2.45, Ge39 2.45", "Ge49": "Cl85 2.18, Cl84 2.19, Ge55 2.45, Ge57 2.45", "Cl85": "Ge49 2.18"}, "loewdin_charges_e": {"Ge45": 0.0, "Ge49": 0.56, "Cl85": -0.27, "mean of all atoms": 0.03}, "moments_muB": {"cell": 1.0, "Ge45": 0.47}, "gap_eV": {"r²SCAN+rVV10": 0.83, "HSE06-D3(BJ)": 1.17}, "dipole_e_Å": -0.38}]}, "structures": {"about": "Positions in Å of the reacting groups and the atoms that hold them, with the vacuum along +z. The minima and saddles are r²SCAN+rVV10's. The slab is periodic in its plane, so two bonded atoms may be printed a cell apart.", "the path's start": "Ge28 6.00 1.41 11.24; Ge37 3.99 -1.43 13.25; Ge39 8.01 -1.43 13.25; Ge45 6.00 -0.02 13.23; Ge49 6.00 1.49 15.17; Ge55 3.98 2.84 15.22; Ge57 8.02 2.84 15.22; Cl84 6.00 0.24 16.96; Cl85 6.00 2.27 19.84", "the path's end": "Ge28 6.00 1.41 11.22; Ge37 4.01 -1.42 13.25; Ge39 7.99 -1.42 13.25; Ge45 6.00 0.01 13.22; Ge49 6.00 2.29 16.21; Ge55 3.84 2.99 15.28; Ge57 8.16 2.99 15.28; Cl84 6.00 0.14 16.65; Cl85 6.00 3.17 18.21"}, "run_times": ["r²SCAN+rVV10 relaxation, with the learned potential PET-MAD choosing the steps, 5 runs (84 to 85 atoms): 161 to 1,646 s each on 16 vCPUs (AMD EPYC, Intel Xeon).", "r²SCAN+rVV10 single point, with a search for lower electronic states, 7 runs (84 to 85 atoms): 164 to 817 s each on 16 vCPUs (AMD EPYC, AMD EPYC 9755, Intel Xeon).", "search for the step's paths with the learned potential PET-MAD and D3(BJ) (85 atoms): 1,338 s on 16 vCPUs (AMD EPYC).", "starts for a second search with the learned potential PET-MAD and D3(BJ) (85 atoms): 90 s on 8 vCPUs (AMD EPYC).", "searches for saddles and their ends with a learned potential, and not DFT (85 atoms): 15 s on one shared H100.", "single points on a second search's paths with the learned potential PET-MAD and D3(BJ) (85 atoms): 29 s on 4 vCPUs (AMD EPYC).", "r²SCAN+rVV10 relaxation of a molecule in the DFT code, with the learned potential PET-MAD choosing the steps (1 atoms): 75 s on 8 vCPUs (AMD EPYC).", "r²SCAN+rVV10 single point of a molecule in the DFT code, with a search for lower electronic states (1 atoms): 127 s on 8 vCPUs (AMD EPYC).", "r²SCAN+rVV10 search for saddles and their ends in the DFT code, with the learned potential PET-MAD choosing the steps (85 atoms): 8,359 s on 16 vCPUs (Intel Xeon).", "search for the lowest product with the learned potential PET-MAD and D3(BJ) (85 atoms): 125 s on 16 vCPUs (AMD EPYC).", "first guesses at the step's saddles with the learned potential PET-MAD and D3(BJ) (85 atoms): 93 s on 16 vCPUs (Intel Xeon).", "relaxations with a learned potential, and not DFT (85 atoms): 21 s on one shared H100.", "checks of the proposed structures with the learned potential PET-MAD and D3(BJ) (85 atoms): 18 s on 8 vCPUs (AMD EPYC).", "rev-vdW-DF2 single point of a molecule in the DFT code, with a search for lower electronic states (1 atoms): 102 s on 8 vCPUs (AMD EPYC).", "RPBE single point of a molecule in the DFT code, with a search for lower electronic states (1 atoms): 35 s on 8 vCPUs (AMD EPYC).", "HSE06-D3(BJ) single point of a molecule in the DFT code, with a search for lower electronic states (1 atoms): 33 s on 8 vCPUs (AMD EPYC).", "rev-vdW-DF2 single point, with a search for lower electronic states, 2 runs (84 to 85 atoms): 113 to 138 s each on 16 vCPUs (AMD EPYC).", "RPBE single point, with a search for lower electronic states, 2 runs (84 to 85 atoms): 157 to 455 s each on 16 vCPUs (AMD EPYC 9755, Intel Xeon).", "HSE06-D3(BJ) single point, with a search for lower electronic states, 2 runs (84 to 85 atoms): 25 to 27 s each on one H100.", "r²SCAN+rVV10 force constants by finite differences in the DFT code, 2 runs (84 to 85 atoms): 2,150 to 2,627 s each on 16 vCPUs (AMD EPYC, Intel Xeon).", "r²SCAN+rVV10 force constants by finite differences in the DFT code (1 atoms): 80 s on 8 vCPUs (AMD EPYC).", "single points of a molecule or a capped cluster in HSE06-D3(BJ), ωB97M-V, r²SCAN+rVV10, in a triple-zeta basis, in the DFT code, 3 runs (1 to 24 atoms): 4 to 76 s each on 8 vCPUs (AMD EPYC)."]}